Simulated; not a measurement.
{"formula": "Ti2InSn", "space_group": "P4/mmm", "property": "relaxed structure and formation energy", "method": {"name": "r²SCAN", "program": "dft", "known_error": "On alloys and other crystals with few anions or none in our tests, it missed measured formation enthalpies by 0.05 eV per atom and volumes by 1.5% on average. Its competing phases and elements may have used any of our builds. Put on one zero, their energies agreed within 0.13 meV per atom in nine of ten, but about one magnetic run in fifty ended in another state."}, "notes": ["A learned potential took the relaxation's first steps, and DFT finished it. No distortion of lower symmetry was looked for, except any that an order of spins or orbitals brings, so the crystal may be unstable against one.", "The values with spin–orbit coupling rest on a further run, with no atom moved and the spins started along c. All the others leave it out.", "The hull is built from a list of measured and predicted phases of these elements, in the same method. Most of those were relaxed by a learned potential and then loosely by DFT, which in a few left the potential's cell as it was.", "In our tests the cohesive energies of 22 transition metals missed by 0.4 eV per atom on average, and a compound carries its elements' errors in proportion.", "The states at the Fermi level are averaged over about 0.1 eV.", "Our list of phases has no other structure of this formula, so none was compared.", "r²SCAN puts grey tin, the reference for Sn, about 0.1 eV per atom too far below white tin, the metal (against the real difference in Mehl et al., arXiv:2010.07168). So a metal's formation energy can be about 0.1 eV too high for each Sn atom, as our fit to measured intermetallics also finds, with a wide scatter. That changes its energy above the hull only where elemental Sn is a competing phase."], "caution": "Some of these results are doubtful; see the notes after them.", "structure": {"cell": {"a": 4.27, "c": 4.238}, "sites": [["Ti", "2e", 0, 0.5, 0.5], ["In", "1a", 0, 0, 0], ["Sn", "1c", 0.5, 0.5, 0]], "relaxed_in": "r²SCAN", "before_relaxation": {"source": "a calculated one from the Alexandria database", "space_group": "P4/mmm", "cell": {"a": 4.279, "c": 4.215}, "sites": [["Ti", "2e", 0, 0.5, 0.5], ["In", "1a", 0, 0, 0], ["Sn", "1c", 0.5, 0.5, 0]]}}, "values": {"formation_energy_eV_per_atom": -0.265, "energy_above_hull_meV_per_atom": 76, "cohesive_energy_eV_per_atom": 4.02, "band_gap_eV": 0.0, "states_at_fermi_level_per_eV_per_atom": 0.48, "unenhanced_sommerfeld_coefficient_mJ_per_K2_per_mol_of_atoms": 1.12, "density_g_per_cm3": 7.08, "volume_Å3_per_atom": 19.32, "magnetic_order": "antiferromagnetic", "kind_of_order_is_decided_in_this_method": true, "net_moment_μB_per_formula_unit": 0.0, "formation_energy_with_spin_orbit_eV_per_atom": -0.267, "band_gap_with_spin_orbit_eV": 0.0, "states_at_fermi_level_with_spin_orbit_per_eV_per_atom": 0.47, "dimensions_of_bonding": 3, "is_polar": false, "nearest_neighbours_Å": {"Ti–In": 3.01, "Ti–Sn": 3.01}, "neighbours": {"Ti": "4 In at 3.01 Å, 4 Sn at 3.01 Å and 4 Ti at 3.02 Å [cuboctahedron]", "In": "8 Ti at 3.01 Å and 4 Sn at 3.02 Å [cuboctahedron]", "Sn": "8 Ti at 3.01 Å and 4 In at 3.02 Å [cuboctahedron]"}, "lowest_mixture_of_other_formulas": [{"formula": "Ti5Sn3", "space_group": "P6_3/mcm", "share_of_atoms": 0.571, "formation_energy_eV_per_atom": -0.388, "structure_is_from": "the Materials Project"}, {"formula": "Ti2In5", "space_group": "P4/mbm", "share_of_atoms": 0.35, "formation_energy_eV_per_atom": -0.251, "structure_is_from": "the Materials Project"}, {"formula": "Ti6Sn5", "space_group": "P6_3/mmc", "share_of_atoms": 0.079, "formation_energy_eV_per_atom": -0.397, "structure_is_from": "the Materials Project"}], "energy_above_that_mixture_meV_per_atom": 76}, "notes_on_the_results": {"notes": ["The formation energy is relative to ω-Ti (lower in r²SCAN than its usual form), tetragonal In and grey Sn.", "Only some starts reach its moments, and DFT often gives such a metal moments that the real one lacks, so this one's may not be real."]}, "run_times": {"relaxation_and_ground_state": ["The learned potential PET-MAD, first guess at the structure, which DFT may not use (4 atoms): 7 s on 4 vCPUs (AMD EPYC).", "r²SCAN single point, 12 runs: from 6 s (4 atoms, 108 k-points, spin-polarised) to 21 s (8 atoms, 512 k-points, spin-polarised) on 4 vCPUs (Intel Xeon), summing to 2.1 min.", "r²SCAN relaxation, 2 runs (4 atoms): 13 s (432 k-points, 5 steps) and 14 s (490 k-points, 4 steps) on 4 vCPUs (Intel Xeon).", "r²SCAN relaxation, 2 runs: 7 s (4 atoms, 2,662 k-points, 4 steps) and 12 s (8 atoms, 294 k-points, spin-polarised, 5 steps) on 16 vCPUs (Intel Xeon).", "r²SCAN single point with band energies (8 atoms, 512 k-points, bands at 148 k-points, spin-polarised): 19 s on 16 vCPUs (Intel Xeon).", "r²SCAN single point with density of states (8 atoms, 128 k-points, 1,024-point k-mesh for the density of states, spin-polarised): 8 s on 16 vCPUs (Intel Xeon).", "r²SCAN+SOC single point with density of states (8 atoms, 128 k-points, 1,024-point k-mesh for the density of states): 44 s on 16 vCPUs (Intel Xeon).", "Together these used 35 vCPU-minutes."]}}